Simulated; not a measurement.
{"film": "amorphous Ga–Zn oxide (Ga:Zn = 1:5)", "defect": "one added H", "method": "Plane-wave PAW DFT in VASP 6.6.1, with the potentials In_d, Ga_d_GW, Zn, O and H, at 450 eV, in a periodic amorphous cell of about 72 metal atoms, made self-consistent at the one k-point (¼, ¼, ¼). Each run begins with a rough one in PBEsol, which in a charged cell gives a BRMIX warning, as it starts from neutral atoms. Every run is a single point at a structure that r²SCAN relaxed in our DFT code, in a cell that a learned potential had quenched. A defect's structure is a minimum from a search about one site. It needn't be the lowest there, nor its charge the stable one. The cell has one defect for about 100 O, and a uniform background cancels any charge. Its O are matched to the perfect film's by the least movement, which also names any vacant site, and a distance from the defect is from the nearest of that site and its H. The O K edge is the absorption of X-rays by one O's 1s electron, in the dipole approximation, as the mean of three polarisations. The cell is made self-consistent, without spin, with a whole 1s electron or half of one taken from that O and from the cell, in the meta-GGA r²SCAN or LAK. With that density held, the empty levels are found at four special k-points. A line's energy is its level, plus the cost in total energy of the whole hole in the same functional, plus one constant for each method, which puts crystalline ZnO's highest peak at 537.6 eV, the median of seven published spectra, which span 1.1 eV. Lines are Gaussians, 1 eV wide at half height, and there are no vibrations or excitations of a second electron. Everything is for 528 to 548 eV. The edge is where the cross-section first reaches 0.25 Mb, the mean energy is weighted by it, and a peak is a maximum that stands out by 3% of the highest. An initial-state shift is the depth of r²SCAN's 1s level with no hole, less the mean in the perfect cell. For that, the levels of the half of the atoms that lie furthest from the defect are aligned with the perfect cell's. The O is the hydroxyl's, or at a vacancy the one within 4 Å whose level the vacancy changes most, up or down. It's compared with the O at the same site of the perfect film. A film's spectrum would be the mean over all its O. The initial-state shifts aren't corrected for the charged defect's periodic images or background. In, Ga and Zn count as bonded to O within 2.65, 2.35 and 2.5 Å, and to H within 2.45, 2.2 and 2.25, and H to O within 1.3.", "film's_making": "The film is modelled by 7 cubic, periodic and stoichiometric cells of 150 atoms, with no surface and no hydrogen of their own. A learned potential cooled each from a melt, at 30 K/ps from 1,900 to 700 K, at no pressure. Most compositions were cooled more slowly, but those like this one then tend to crystallise. 1 more of this film's cells was dropped for beginning to crystallise. r²SCAN relaxed the cells to zero pressure, though a cube keeps a shear stress of about 1 GPa, and aged them: it put a vacancy (neutral, and +2) or a proton at each O, or a hydride beside each metal atom, relaxed, undid that and relaxed again, and kept any form that was over 0.04 eV lower with no O–O or metal–metal bond. A wider search can still find lower ones. A sputtered or ALD film isn't made so, and its structure may differ.", "known_errors": "At three sites in r²SCAN with a whole hole, a 3×3×3 mesh in place of the four k-points changed the cross-section by 1% on average, and moved the edge and peaks by at most 0.1 eV, though a faint peak can come or go. No larger cell was tried, and no second code has repeated a spectrum.", "lab_check": "Six measured peaks of crystalline β-Ga₂O₃, In₂O₃ and Mg(OH)₂ were compared with our nearest ones. On the scale that we had fixed beforehand, from the highest peaks of ZnO and MgO, r²SCAN's with a whole hole were 1.0 eV off on average, or 30% of the peaks' spacing, which misses our bar of 15%. That matched different peaks of MgO, so after seeing the spectra we set the scale here on ZnO alone. On it the miss is 0.5 eV (15%) with a whole hole in either functional, which is no fresh test. Half a hole does as well on the oxides, but gives no separate first peak in the hydroxide. The heights weren't checked, and we found no measured spectrum of a film like these or of a defect.", "series": "O K edges: added H atoms in amorphous Ga–Zn oxide (Ga:Zn = 1:5)", "cell": {"name": "cell 4, site 96", "atoms_with_no_defect": "Ga12 Zn60 O78", "side_Å": 12.46, "film's_density_g/cm³": 5.27}, "charge": "+1", "hydrogen_is": "a hydroxyl", "atoms_within_4_Å_of_the_defect_or_described_below,_by_their_numbers_in_this_cell,_xyz_in_Å": "H 150: 0.00 0.00 0.00; O 128: 0.28 -0.95 -0.06; O 72: -0.56 1.76 -0.01; Zn 50: -2.21 0.74 -0.37; Zn 41: -1.22 -2.03 0.62; Zn 16: 0.70 -1.24 -2.03; Zn 40: 2.27 -0.85 0.66; O 88: -2.17 -0.43 1.25; Zn 47: 0.75 2.11 1.56; O 97: 2.55 -0.93 -1.33; O 73: -2.18 -0.19 -2.09; O 75: 2.21 0.90 1.87; O 96: 0.53 0.41 -3.20; Zn 71: -1.17 -0.12 3.07; Zn 54: -0.02 3.12 -1.20; O 86: -0.65 1.70 2.90; Zn 51: -1.89 2.53 1.58; O 129: 2.25 -1.90 2.37; O 101: -0.87 -2.89 2.37; Ga 9: -1.28 0.38 -3.61; Zn 20: 3.20 0.92 -1.93; O 109: -0.28 -2.82 -2.66", "O": "atom 128", "is": "a hydroxyl's O", "neighbours_(and_how_many_O_each_metal_has)": "Zn at 1.97 Å (4 O), Zn at 2.04 Å (4 O), Zn at 2.12 Å (5 O); H at 0.987 Å", "from_the_defect_Å": 0.99, "in_the_perfect_film": "Zn at 1.90 Å (4 O), Zn at 1.96 Å (4 O), Zn at 1.97 Å (4 O), Zn at 2.03 Å (4 O)", "moved_from_there_Å": 0.24, "initial-state_shift_in_r²SCAN_eV": 0.6, "of_which_the_change_from_the_perfect_film_eV": 1.1, "absorption_in_the_perfect_film": {"cross-section_in_Mb_at_every_0.5_eV_from_528_eV": {"r²SCAN, whole hole": "0.00 0.00 0.00 0.00 0.00 0.01 0.04 0.11 0.24 0.37 0.53 0.73 0.89 0.93 0.85 0.78 0.82 0.86 0.80 0.80 0.85 0.87 0.83 0.72 0.61 0.51 0.45 0.44 0.43 0.38 0.32 0.31 0.32 0.35 0.39 0.39 0.39 0.41 0.44 0.45 0.43", "r²SCAN, half a hole": "0.00 0.00 0.00 0.00 0.01 0.04 0.09 0.17 0.26 0.35 0.50 0.66 0.78 0.83 0.78 0.80 0.96 1.02 1.00 0.97 0.96 1.00 0.99 0.93 0.81 0.69 0.63 0.62 0.57 0.46 0.40 0.39 0.40 0.45 0.46 0.46 0.45 0.48 0.50 0.49 0.48", "LAK, whole hole": "0.00 0.00 0.00 0.00 0.00 0.02 0.06 0.15 0.29 0.42 0.58 0.76 0.89 0.88 0.80 0.75 0.80 0.81 0.76 0.79 0.82 0.83 0.78 0.66 0.56 0.47 0.43 0.43 0.41 0.36 0.30 0.30 0.32 0.35 0.39 0.38 0.39 0.42 0.43 0.42 0.41"}, "peaks_in_eV_(and_Mb)": {"r²SCAN, whole hole": "534.4 (0.94), 536.4 (0.86), 538.5 (0.87)", "r²SCAN, half a hole": "534.5 (0.83), 536.4 (1.02), 538.7 (1.00)", "LAK, whole hole": "534.2 (0.90), 536.3 (0.82), 538.4 (0.83)"}, "edge_eV": {"r²SCAN, whole hole": 532.04, "r²SCAN, half a hole": 531.97, "LAK, whole hole": 531.87}, "mean_energy_eV": {"r²SCAN, whole hole": 538.83, "r²SCAN, half a hole": 539.1, "LAK, whole hole": 538.73}}, "absorption_with_the_defect": {"cross-section_in_Mb_at_every_0.5_eV_from_528_eV": {"r²SCAN, whole hole": "0.00 0.00 0.00 0.00 0.00 0.00 0.00 0.00 0.01 0.02 0.07 0.18 0.31 0.46 0.68 0.94 1.10 1.11 1.08 1.22 1.40 1.34 1.15 0.94 0.84 0.80 0.66 0.50 0.43 0.41 0.42 0.44 0.40 0.33 0.29 0.29 0.32 0.38 0.39 0.36 0.38", "r²SCAN, half a hole": "0.00 0.00 0.00 0.00 0.00 0.00 0.00 0.01 0.02 0.05 0.11 0.19 0.25 0.36 0.51 0.65 0.78 0.80 0.80 0.95 1.14 1.29 1.33 1.27 1.31 1.29 1.07 0.81 0.67 0.63 0.65 0.62 0.53 0.45 0.39 0.39 0.44 0.46 0.43 0.42 0.44", "LAK, whole hole": "0.00 0.00 0.00 0.00 0.00 0.00 0.00 0.00 0.01 0.02 0.08 0.19 0.32 0.47 0.68 0.94 1.09 1.12 1.11 1.22 1.38 1.31 1.12 0.91 0.80 0.76 0.63 0.49 0.41 0.39 0.40 0.43 0.40 0.33 0.29 0.29 0.32 0.37 0.38 0.37 0.39"}, "peaks_in_eV_(and_Mb)": {"r²SCAN, whole hole": "538.1 (1.41)", "r²SCAN, half a hole": "538.8 (1.34), 540.2 (1.32), 546.4 (0.47)", "LAK, whole hole": "538.1 (1.39), 543.5 (0.43)"}, "edge_eV": {"r²SCAN, whole hole": 533.78, "r²SCAN, half a hole": 533.98, "LAK, whole hole": 533.74}, "mean_energy_eV": {"r²SCAN, whole hole": 539.45, "r²SCAN, half a hole": 540.17, "LAK, whole hole": 539.41}}, "change_from_the_perfect_film_eV": {"edge": {"r²SCAN, whole hole": 1.73, "r²SCAN, half a hole": 2.02, "LAK, whole hole": 1.87}, "mean energy": {"r²SCAN, whole hole": 0.62, "r²SCAN, half a hole": 1.07, "LAK, whole hole": 0.68}}, "run_times": ["r²SCAN ground state, with core levels and field gradients, in VASP, 2 runs (150 to 151 atoms): 424 to 489 s each on 16 vCPUs (AMD EPYC).", "r²SCAN single point with a core hole, and its absorption at that density, in VASP, 2 runs (150 to 151 atoms): 1,315 to 1,610 s each on 16 vCPUs (AMD EPYC, Intel Xeon).", "r²SCAN single point with half a core hole, and its absorption at that density, in VASP, 2 runs (150 to 151 atoms): 1,247 to 1,617 s each on 16 vCPUs (AMD EPYC, Intel Xeon).", "LAK single point with a core hole, and its absorption at that density, in VASP, 2 runs (150 to 151 atoms): 1,439 to 1,476 s each on 16 vCPUs (Intel Xeon).", "LAK ground state, with core levels and field gradients, in VASP, 2 runs (150 to 151 atoms): 575 to 1,594 s each on 16 vCPUs (AMD EPYC, Intel Xeon)."]}